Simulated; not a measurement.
{"material": "amorphous Hf₀.₇Si₀.₃O₂ on monolayer MoTe₂", "family": "amorphous insulators on monolayer channels", "design": {"channel": "MoTe2", "host": "Hf", "guest": "Si", "share": 0.3, "nitrogen": 0}, "what": "one periodic stack of amorphous Hf₀.₇Si₀.₃O₂ and monolayer MoTe₂, with two interfaces", "formula": "Hf33Mo12H8O98Si14Te24", "method": "A stack is periodic, with one perfect trigonal prismatic sheet of 12 formula units between the two faces of a film of the insulator. The film was melted and quenched alone by the learned potential PET-MAD, with every mass set to 25 u, and four hydrogens on each face, which extra anions balance (two H₂O in an oxide). Restraints kept it within 21 Å, the anions apart, and each hydrogen on an anion near its face. That potential, with D3's dispersion, laid the sheet on the film and set the stack's height. Then r²SCAN+rVV10 relaxed its atoms for up to about eight steps at Γ, and r²SCAN at one other k-point lined up the sheet and the film's middle by the potentials at their atoms. The insulator's edges are medians over 6 cells of the glass alone, which PET-MAD quenched and r²SCAN relaxed. They are from PBE0 with 1/ε∞ of exact exchange, in one snapshot of PET-MAD's zero-point and 300 K vibrations. The sheet is cut from the 2H crystal, as r²SCAN+rVV10 relaxes that. Its edges are the free sheet's in HSE06, each moved as spin–orbit coupling moves r²SCAN's. The code is our DFT code, but for the crystal, the spin–orbit shifts and the glass's ε∞, which are VASP's.", "check_against_measurements": {"summary": "This method failed its check, against 20 barriers for holes by photoemission on MoS₂ and WS₂ of one or more layers. A change of insulator was 1.31 eV off (root mean square), where 0.5 was allowed and predicting no change gives 1.28. The values were 1.0 eV off, and the worst, one each of TiO₂ and ZnO, 2.5 eV. Three changes of channel on silica were 0.95 eV off, against 0.57. Six conduction edges by internal photoemission were from 0.4 eV too low to 1.4 eV too high. These figures are from before hydrogen was tethered to the anions in the melt. The channel's gap, which the barrier for electrons subtracts, is unchecked, as are the density, the permittivity and the bonds.", "properties": {}}, "caveats": ["The barriers rest on the dipoles of the film's faces, which the potential and the assumed amount of hydrogen set, and the standard errors leave that out. The potential feels no long-range field, and nothing keeps a film unpolarised. So a stack's barriers are for the film's middle, between faces whose own can differ by 2 eV. An insulator that is grown on a sheet may meet it quite differently, and its screening of the sheet's gap isn't included.", "A stack has a gap if r²SCAN gives it over 0.3 eV at its one k-point. The others are averaged in, and the mean is unsound if they are the majority.", "By our own rule, a cell is partly crystallised if its cations' strongest Bragg peak is over half a perfect crystal's. Glassy ones have 0.15 to 0.4 of it, and some lie between.", "The hybrid's gaps of these glasses can miss those of real films by about 2 eV either way. Silica's is 9.9 eV against a measured 8.9 (Afanas'ev and Stesmans, 2000).", "The quick quench leaves defects in some films, such as molecules of water, or silicon with under four anions."], "this_stack": {"electron_barrier_ev": 1.615, "hole_barrier_ev": 3.911, "r2scan_gap_at_one_k_point_ev": 1.53}, "mean_of_all_stacks": {"electron_barrier_ev": 1.743, "hole_barrier_ev": 3.784, "percent_with_a_gap": 100.0}, "partly_crystallised": false, "strongest_bragg_peak_of_the_cations": 0.21, "closest_pair_across_without_hydrogen": {"atoms": "Te–O", "angstrom": 3.16}, "hydrogens_on_no_anion": 0, "oxygens_with_two_or_more_hydrogens": 0, "silicons_with_under_four_anions": 0, "quench_ps": 14.4, "structure_from_learned_potential": {"lattice_angstrom": [[12.271, 0.0, 0.0], [-6.135, 10.627, 0.0], [0.0, 0.0, 25.882]], "sites_fractional": [["Mo", 0.1747, 0.642, 0.061], ["Te", 0.841, 0.309, 0.9911], ["Te", 0.8425, 0.3095, 0.1298], ["Mo", 0.3415, 0.9755, 0.0611], ["Te", 0.0086, 0.6419, 0.9911], ["Te", 0.0082, 0.6416, 0.1305], ["Mo", 0.1749, 0.142, 0.0598], ["Te", 0.8427, 0.8059, 0.9922], ["Te", 0.8406, 0.8067, 0.1289], ["Mo", 0.3417, 0.4766, 0.0605], ["Te", 0.0077, 0.1415, 0.9906], ["Te", 0.0081, 0.1417, 0.1287], ["Mo", 0.5081, 0.8093, 0.0609], ["Te", 0.1747, 0.4759, 0.9911], ["Te", 0.1741, 0.4745, 0.1302], ["Mo", 0.5086, 0.3091, 0.0606], ["Te", 0.1753, 0.9749, 0.991], ["Te", 0.1748, 0.9764, 0.1301], ["Mo", 0.6736, 0.6404, 0.0603], ["Te", 0.3423, 0.3097, 0.9909], ["Te", 0.3409, 0.309, 0.1295], ["Mo", 0.8411, 0.9746, 0.06], ["Te", 0.5083, 0.6431, 0.9911], ["Te", 0.5082, 0.6426, 0.1301], ["Mo", 0.6749, 0.1427, 0.0609], ["Te", 0.3413, 0.8089, 0.9916], ["Te", 0.3414, 0.8085, 0.1306], ["Mo", 0.8414, 0.476, 0.0605], ["Te", 0.5077, 0.1417, 0.9914], ["Te", 0.5086, 0.1426, 0.1302], ["Mo", 0.0096, 0.8082, 0.0608], ["Te", 0.6742, 0.4743, 0.9905], ["Te", 0.6747, 0.4754, 0.13], ["Mo", 0.008, 0.3087, 0.0602], ["Te", 0.6736, 0.9759, 0.9914], ["Te", 0.6759, 0.9761, 0.1299], ["O", 0.0952, 0.0348, 0.3935], ["O", 0.1089, 0.3275, 0.6807], ["O", 0.3481, 0.3424, 0.6828], ["Hf", 0.2248, 0.1688, 0.6392], ["O", 0.6857, 0.9197, 0.4701], ["O", 0.907, 0.7988, 0.4115], ["O", 0.0613, 0.6965, 0.8065], ["Hf", 0.3165, 0.4796, 0.7197], ["O", 0.3953, 0.988, 0.6126], ["Hf", 0.7009, 0.4425, 0.478], ["O", 0.2377, 0.4538, 0.4674], ["O", 0.0257, 0.676, 0.3753], ["O", 0.7639, 0.1201, 0.4058], ["O", 0.5476, 0.9863, 0.8084], ["O", 0.3946, 0.3351, 0.5186], ["O", 0.9655, 0.196, 0.6111], ["Hf", 0.1631, 0.6829, 0.7479], ["O", 0.6899, 0.9883, 0.6012], ["Hf", 0.8005, 0.3033, 0.3986], ["O", 0.1078, 0.0635, 0.7613], ["O", 0.5289, 0.4495, 0.3333], ["Si", 0.8024, 0.8914, 0.29], ["Hf", 0.3336, 0.6469, 0.3071], ["O", 0.9396, 0.3229, 0.4479], ["O", 0.2514, 0.0375, 0.6949], ["O", 0.1695, 0.5632, 0.5613], ["Hf", 0.945, 0.9493, 0.719], ["O", 0.7132, 0.5684, 0.738], ["Hf", 0.3362, 0.6168, 0.4324], ["O", 0.4333, 0.7491, 0.4868], ["Hf", 0.2354, 0.0029, 0.4446], ["Si", 0.1396, 0.1886, 0.3918], ["O", 0.6275, 0.4029, 0.5488], ["Hf", 0.8774, 0.1141, 0.4609], ["Si", 0.9489, 0.927, 0.3798], ["Hf", 0.518, 0.0727, 0.4586], ["O", 0.428, 0.6657, 0.7242], ["Hf", 0.1917, 0.7747, 0.3467], ["O", 0.6421, 0.7361, 0.4061], ["Si", 0.6839, 0.9228, 0.6562], ["O", 0.4332, 0.2738, 0.6137], ["Hf", 0.1269, 0.3968, 0.6044], ["O", 0.6696, 0.7477, 0.5399], ["O", 0.7118, 0.7415, 0.2934], ["O", 0.4507, 0.5935, 0.268], ["O", 0.5855, 0.5185, 0.6386], ["O", 0.5211, 0.9656, 0.4052], ["O", 0.9463, 0.5268, 0.7343], ["O", 0.0844, 0.7642, 0.6962], ["O", 0.9136, 0.9657, 0.5011], ["O", 0.7862, 0.151, 0.8024], ["Hf", 0.6468, 0.9158, 0.3828], ["O", 0.5673, 0.9012, 0.6943], ["O", 0.466, 0.4976, 0.7622], ["Hf", 0.4766, 0.317, 0.3851], ["Si", 0.5201, 0.2654, 0.7631], ["O", 0.9775, 0.1489, 0.8459], ["O", 0.5984, 0.7914, 0.8174], ["O", 0.5638, 0.4328, 0.4389], ["Si", 0.0475, 0.8189, 0.81], ["O", 0.1687, 0.513, 0.7477], ["O", 0.371, 0.167, 0.7752], ["Hf", 0.0377, 0.9326, 0.538], ["O", 0.384, 0.5532, 0.3713], ["Hf", 0.592, 0.8629, 0.5372], ["O", 0.8616, 0.5914, 0.6321], ["Hf", 0.2155, 0.2828, 0.5036], ["O", 0.2891, 0.2604, 0.4006], ["O", 0.1622, 0.0013, 0.6018], ["O", 0.896, 0.7865, 0.5715], ["O", 0.0539, 0.5002, 0.6491], ["O", 0.969, 0.1804, 0.7432], ["Si", 0.8901, 0.1099, 0.7943], ["O", 0.2713, 0.684, 0.3763], ["O", 0.9371, 0.8015, 0.7651], ["O", 0.4214, 0.7813, 0.5796], ["O", 0.5718, 0.3823, 0.8028], ["O", 0.8522, 0.9655, 0.4062], ["O", 0.1913, 0.9298, 0.7943], ["Hf", 0.9921, 0.4019, 0.7128], ["O", 0.0788, 0.8443, 0.4827], ["Hf", 0.7358, 0.6929, 0.6104], ["O", 0.2123, 0.2784, 0.5874], ["O", 0.6299, 0.7745, 0.6396], ["O", 0.3069, 0.5341, 0.6447], ["Si", 0.603, 0.5212, 0.7823], ["Hf", 0.2244, 0.8868, 0.6444], ["O", 0.0732, 0.2019, 0.4442], ["Hf", 0.5636, 0.6282, 0.3381], ["Hf", 0.0304, 0.3229, 0.302], ["O", 0.6621, 0.2576, 0.4597], ["O", 0.0497, 0.096, 0.669], ["O", 0.1801, 0.4817, 0.2898], ["Si", 0.5099, 0.0832, 0.5765], ["O", 0.6252, 0.2825, 0.3586], ["Hf", 0.9565, 0.67, 0.4445], ["O", 0.6491, 0.1931, 0.8691], ["Hf", 0.2829, 0.76, 0.5249], ["O", 0.4624, 0.1596, 0.5376], ["O", 0.0849, 0.2204, 0.3422], ["O", 0.8505, 0.9527, 0.232], ["Hf", 0.4119, 0.7234, 0.6522], ["Si", 0.4926, 0.3811, 0.6615], ["O", 0.5138, 0.7775, 0.3356], ["O", 0.1826, 0.0975, 0.4993], ["Si", 0.6461, 0.1326, 0.8129], ["O", 0.966, 0.2337, 0.2366], ["Hf", 0.9973, 0.5794, 0.5899], ["O", 0.9355, 0.918, 0.3183], ["O", 0.3237, 0.9222, 0.4835], ["O", 0.6755, 0.6234, 0.8285], ["O", 0.9297, 0.3889, 0.569], ["O", 0.4132, 0.1423, 0.4292], ["O", 0.5405, 0.007, 0.5306], ["Hf", 0.4924, 0.8303, 0.7694], ["Hf", 0.0622, 0.4583, 0.4951], ["O", 0.8428, 0.958, 0.7822], ["O", 0.9703, 0.8343, 0.8577], ["O", 0.8503, 0.7902, 0.6739], ["O", 0.8404, 0.4803, 0.4256], ["O", 0.8239, 0.005, 0.6817], ["O", 0.2614, 0.7511, 0.2817], ["O", 0.1546, 0.7643, 0.5829], ["O", 0.7467, 0.9713, 0.3164], ["O", 0.6074, 0.2023, 0.7697], ["O", 0.0822, 0.3223, 0.5316], ["Si", 0.4807, 0.2988, 0.5521], ["O", 0.1861, 0.6399, 0.467], ["Hf", 0.7681, 0.7974, 0.4663], ["Hf", 0.7983, 0.8027, 0.832], ["O", 0.7717, 0.8893, 0.89], ["Hf", 0.8092, 0.2064, 0.5899], ["O", 0.2396, 0.936, 0.376], ["O", 0.2924, 0.7737, 0.6801], ["O", 0.8041, 0.1411, 0.522], ["O", 0.8998, 0.3449, 0.3345], ["O", 0.9691, 0.5736, 0.5121], ["O", 0.3183, 0.7657, 0.7874], ["Si", 0.9639, 0.177, 0.6751], ["O", 0.6372, 0.1825, 0.6044], ["Si", 0.2336, 0.0536, 0.7577], ["O", 0.863, 0.2426, 0.6776], ["O", 0.7867, 0.6372, 0.4785], ["O", 0.5423, 0.3194, 0.704], ["Hf", 0.8836, 0.6451, 0.7074], ["H", 0.9269, 0.9544, 0.2223], ["H", 0.6482, 0.3128, 0.3237], ["H", 0.9091, 0.1436, 0.2358], ["H", 0.4105, 0.507, 0.2573], ["H", 0.0506, 0.1398, 0.8412], ["H", 0.8418, 0.9671, 0.9022], ["H", 0.7137, 0.2028, 0.8928], ["H", 0.6102, 0.8397, 0.8487]]}, "structure_after_r2scan": {"lattice_angstrom": [[12.271, 0.0, 0.0], [-6.135, 10.627, 0.0], [0.0, 0.0, 25.882]], "sites_fractional": [["Mo", 0.1599, 0.6052, 0.058], ["Te", 0.8267, 0.2739, 0.9893], ["Te", 0.8289, 0.2753, 0.127], ["Mo", 0.3272, 0.941, 0.0585], ["Te", 0.9949, 0.6072, 0.988], ["Te", 0.9949, 0.607, 0.1278], ["Mo", 0.1615, 0.1052, 0.0569], ["Te", 0.8276, 0.7704, 0.9899], ["Te", 0.8278, 0.7726, 0.126], ["Mo", 0.3266, 0.4413, 0.0575], ["Te", 0.9942, 0.1064, 0.9883], ["Te", 0.9954, 0.107, 0.1254], ["Mo", 0.4944, 0.7737, 0.0584], ["Te", 0.1612, 0.441, 0.9876], ["Te", 0.1605, 0.4396, 0.1279], ["Mo", 0.4957, 0.2742, 0.058], ["Te", 0.1623, 0.9394, 0.9875], ["Te", 0.1612, 0.9411, 0.1279], ["Mo", 0.6585, 0.6035, 0.0581], ["Te", 0.3289, 0.2745, 0.9883], ["Te", 0.327, 0.2737, 0.1266], ["Mo", 0.8255, 0.94, 0.0574], ["Te", 0.4945, 0.6078, 0.9882], ["Te", 0.4933, 0.6062, 0.1275], ["Mo", 0.6592, 0.107, 0.0587], ["Te", 0.3273, 0.7736, 0.9891], ["Te", 0.327, 0.7728, 0.1277], ["Mo", 0.8273, 0.4425, 0.0578], ["Te", 0.4933, 0.1066, 0.9887], ["Te", 0.4937, 0.1075, 0.1282], ["Mo", 0.9977, 0.7739, 0.0579], ["Te", 0.6604, 0.4398, 0.9877], ["Te", 0.6608, 0.4398, 0.1281], ["Mo", 0.996, 0.2749, 0.0574], ["Te", 0.6575, 0.9415, 0.9892], ["Te", 0.6606, 0.9405, 0.128], ["O", 0.101, 0.0456, 0.3945], ["O", 0.1109, 0.3365, 0.6818], ["O", 0.3495, 0.3511, 0.6826], ["Hf", 0.229, 0.177, 0.6387], ["O", 0.6878, 0.9271, 0.4711], ["O", 0.9136, 0.8105, 0.4124], ["O", 0.0648, 0.704, 0.8058], ["Hf", 0.3178, 0.4875, 0.7202], ["O", 0.3978, 0.9955, 0.6121], ["Hf", 0.7166, 0.4534, 0.481], ["O", 0.2365, 0.4658, 0.4674], ["O", 0.0279, 0.6872, 0.3734], ["O", 0.7626, 0.1272, 0.4082], ["O", 0.5467, 0.9956, 0.8083], ["O", 0.3999, 0.3467, 0.5193], ["O", 0.9696, 0.2055, 0.6117], ["Hf", 0.1687, 0.693, 0.748], ["O", 0.6907, 0.9955, 0.6025], ["Hf", 0.8064, 0.3123, 0.3984], ["O", 0.1142, 0.0716, 0.7607], ["O", 0.5289, 0.4569, 0.3375], ["Si", 0.8043, 0.8981, 0.2913], ["Hf", 0.3346, 0.6552, 0.3066], ["O", 0.9417, 0.3281, 0.4493], ["O", 0.2586, 0.0465, 0.6946], ["O", 0.1696, 0.5716, 0.5615], ["Hf", 0.95, 0.9601, 0.7195], ["O", 0.7166, 0.5794, 0.7379], ["Hf", 0.334, 0.6284, 0.4317], ["O", 0.433, 0.7567, 0.4874], ["Hf", 0.2418, 0.0123, 0.4464], ["Si", 0.1455, 0.1992, 0.3944], ["O", 0.6338, 0.4137, 0.5504], ["Hf", 0.8796, 0.1228, 0.4622], ["Si", 0.9539, 0.9385, 0.3806], ["Hf", 0.5264, 0.0836, 0.4593], ["O", 0.4289, 0.6736, 0.7251], ["Hf", 0.1931, 0.7859, 0.3443], ["O", 0.646, 0.7441, 0.4082], ["Si", 0.6863, 0.931, 0.6574], ["O", 0.4371, 0.2834, 0.6137], ["Hf", 0.1289, 0.4054, 0.6047], ["O", 0.6725, 0.7559, 0.5413], ["O", 0.716, 0.7483, 0.298], ["O", 0.4572, 0.6067, 0.2701], ["O", 0.5865, 0.5283, 0.639], ["O", 0.5216, 0.9715, 0.4066], ["O", 0.9475, 0.536, 0.7339], ["O", 0.0876, 0.7733, 0.6959], ["O", 0.9167, 0.9739, 0.5024], ["O", 0.7853, 0.1536, 0.798], ["Hf", 0.6484, 0.9227, 0.3842], ["O", 0.5712, 0.91, 0.6962], ["O", 0.4692, 0.506, 0.7617], ["Hf", 0.483, 0.3266, 0.3893], ["Si", 0.5243, 0.2751, 0.7628], ["O", 0.9741, 0.161, 0.8465], ["O", 0.6014, 0.8, 0.8185], ["O", 0.5758, 0.4392, 0.4428], ["Si", 0.0534, 0.8277, 0.8099], ["O", 0.1701, 0.5213, 0.7476], ["O", 0.3755, 0.1764, 0.7756], ["Hf", 0.0416, 0.9408, 0.5384], ["O", 0.3838, 0.5621, 0.3729], ["Hf", 0.5934, 0.8701, 0.5375], ["O", 0.862, 0.5998, 0.6325], ["Hf", 0.2205, 0.2931, 0.5034], ["O", 0.2936, 0.2722, 0.408], ["O", 0.1658, 0.0087, 0.602], ["O", 0.8993, 0.7934, 0.5712], ["O", 0.0554, 0.5088, 0.6495], ["O", 0.9737, 0.1792, 0.7432], ["Si", 0.8909, 0.1142, 0.7942], ["O", 0.2657, 0.6902, 0.3752], ["O", 0.9429, 0.8111, 0.765], ["O", 0.423, 0.7885, 0.5803], ["O", 0.5761, 0.3919, 0.8024], ["O", 0.8568, 0.9759, 0.4074], ["O", 0.1973, 0.936, 0.7925], ["Hf", 0.9941, 0.4121, 0.7134], ["O", 0.0843, 0.8523, 0.484], ["Hf", 0.7394, 0.7016, 0.6109], ["O", 0.2157, 0.2863, 0.5874], ["O", 0.6317, 0.7823, 0.6412], ["O", 0.3093, 0.5427, 0.6453], ["Si", 0.6063, 0.5309, 0.7825], ["Hf", 0.2274, 0.8946, 0.6446], ["O", 0.0748, 0.2098, 0.4458], ["Hf", 0.5648, 0.6356, 0.3405], ["Hf", 0.0371, 0.3279, 0.3008], ["O", 0.6709, 0.2681, 0.4616], ["O", 0.0548, 0.1055, 0.6684], ["O", 0.1835, 0.4904, 0.2902], ["Si", 0.5135, 0.0927, 0.5769], ["O", 0.6304, 0.2923, 0.3609], ["Hf", 0.9643, 0.6815, 0.4433], ["O", 0.6584, 0.209, 0.866], ["Hf", 0.2843, 0.7693, 0.5258], ["O", 0.4674, 0.1704, 0.5379], ["O", 0.0962, 0.2343, 0.3441], ["O", 0.843, 0.9525, 0.2324], ["Hf", 0.4167, 0.732, 0.6529], ["Si", 0.4943, 0.3905, 0.6617], ["O", 0.514, 0.784, 0.3389], ["O", 0.1865, 0.1067, 0.5006], ["Si", 0.6489, 0.1414, 0.8114], ["O", 0.9774, 0.2345, 0.237], ["Hf", 0.9976, 0.5875, 0.5904], ["O", 0.9395, 0.9296, 0.3193], ["O", 0.33, 0.9335, 0.4857], ["O", 0.678, 0.6319, 0.8289], ["O", 0.933, 0.3956, 0.5702], ["O", 0.4194, 0.1503, 0.4299], ["O", 0.546, 0.0171, 0.5315], ["Hf", 0.4956, 0.8386, 0.771], ["Hf", 0.0636, 0.4661, 0.4954], ["O", 0.846, 0.9629, 0.7831], ["O", 0.9783, 0.845, 0.8575], ["O", 0.8545, 0.8005, 0.674], ["O", 0.8506, 0.4901, 0.4251], ["O", 0.8276, 0.0125, 0.6816], ["O", 0.2679, 0.7627, 0.2807], ["O", 0.1544, 0.7714, 0.5833], ["O", 0.7487, 0.9781, 0.3182], ["O", 0.6113, 0.2113, 0.7677], ["O", 0.0867, 0.332, 0.5321], ["Si", 0.4866, 0.3102, 0.5524], ["O", 0.1825, 0.6521, 0.4676], ["Hf", 0.7723, 0.805, 0.4675], ["Hf", 0.805, 0.8103, 0.8333], ["O", 0.7805, 0.8979, 0.8899], ["Hf", 0.8114, 0.2139, 0.5914], ["O", 0.243, 0.9426, 0.3784], ["O", 0.2973, 0.7839, 0.6806], ["O", 0.8071, 0.1483, 0.524], ["O", 0.9049, 0.3456, 0.3349], ["O", 0.9618, 0.5753, 0.5134], ["O", 0.3213, 0.7727, 0.7885], ["Si", 0.9689, 0.1856, 0.6759], ["O", 0.6401, 0.192, 0.6055], ["Si", 0.2399, 0.0618, 0.7573], ["O", 0.8673, 0.2496, 0.6793], ["O", 0.7945, 0.6474, 0.478], ["O", 0.5446, 0.3289, 0.7038], ["Hf", 0.887, 0.6549, 0.7078], ["H", 0.8946, 0.9267, 0.214], ["H", 0.6483, 0.3168, 0.325], ["H", 0.9239, 0.1444, 0.2325], ["H", 0.4244, 0.5258, 0.2538], ["H", 0.0476, 0.1519, 0.8476], ["H", 0.8446, 0.9698, 0.9084], ["H", 0.7161, 0.2144, 0.8925], ["H", 0.6069, 0.8353, 0.8526]]}, "definitions": "The barrier for holes is the channel's valence edge less the insulator's, and that for electrons is the insulator's conduction edge less the channel's. By our own rule, the glass's valence edge passes over one filled level for every 20 anions, which in oxides usually puts it 0.2 to 0.7 eV under the highest, and with nitrogen can put it further. Its conduction edge passes over up to as many empty levels that are spread over fewer than ten atoms.", "run_times": ["r²SCAN and HSE06 on the channel in our DFT code, 2 runs (3 to 12 atoms): 17 to 235 s each on 16 vCPUs (AMD EPYC, Intel Xeon).", "melt, quench and vibrations of the glass with PET-MAD, 6 runs (102 atoms): 1,969 to 2,621 s each on 4 vCPUs (AMD EPYC).", "r²SCAN relaxation of the glass in our DFT code, 6 runs (102 atoms): 174 to 953 s each on 16 vCPUs (AMD EPYC, Intel Xeon).", "levels of the glass in our DFT code, once with HSE06 and twice with dielectric-dependent PBE0, 6 runs (102 atoms): 341 to 704 s each on 16 vCPUs (AMD EPYC, Intel Xeon).", "melt and quench of the film with PET-MAD, 16 runs (153 atoms): 991 to 2,753 s each on 4 vCPUs (AMD EPYC, Intel Xeon).", "relaxation of the sheet on the film with PET-MAD and D3, 16 runs (189 atoms): 344 to 737 s each on 4 vCPUs (AMD EPYC, Intel Xeon).", "r²SCAN+rVV10 relaxation of the stack in our DFT code, 16 runs (189 atoms): 135 to 258 s each on 16 vCPUs (AMD EPYC, Intel Xeon)."]}